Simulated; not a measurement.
{"formula": "MnNiGe", "space_group": "P-62m", "property": "magnetic ground state among collinear orders", "method": {"name": "r²SCAN", "program": "dft", "known_error": "On metals of V to Ni other than oxides and halides in our tests, it told rightly whether a magnet has a net moment or is an antiferromagnet in 82 of 96, made strong magnets' net moments 14% too large on average, and gave moments to 13 of 22 that have no magnetic order. Its competing phases and elements may have used any of our builds. Put on one zero, their energies agreed within 0.13 meV per atom in nine of ten, but about one magnetic run in fifty ended in another state."}, "notes": ["The moments are spins alone, and a site's is that within a sphere whose radius is about 0.4 of its atom's shortest bond.", "A label such as Ge1 counts that element's sites, in the structure's order.", "Moments that are too large can reverse the polarisation's sign, as they do in iron.", "In our tests r²SCAN made most magnetic metals' net moments too large, a few by over half. A weak moment can be several times too large, and even a large one may not be real.", "r²SCAN's large moments on Mn made several metals' volumes over 5% too large in our tests."], "caution": "Some of these results are doubtful; see the notes after them.", "structure": {"cell": {"a": 6.125, "c": 3.67}, "sites": [["Mn", "3f", 0.4251, 0, 0], ["Ni", "3g", 0.7527, 0, 0.5], ["Ge", "1a", 0, 0, 0], ["Ge", "2d", "1/3", "2/3", 0.5]], "relaxed_in": "r²SCAN", "starting_structure": "a calculated one from the Alexandria database"}, "values": {"magnetic_order": "ferromagnetic", "kind_of_order_is_decided_in_this_method": false, "net_moment_μB_per_formula_unit": 3.54, "magnetisation_T": 1.04, "site_moments_μB": {"Mn": 3.64, "Ni": 0.04, "Ge1": -0.06, "Ge2": -0.12}, "spin_polarisation_at_fermi_level_percent": -13, "list_of_orders": [{"order": "parallel spins", "energy_meV_per_magnetic_atom": 0}, {"order": "spins opposed in none of the Mn–Mn pairs at 3.16 Å and half at 3.67 Å", "energy_meV_per_magnetic_atom": 5.4}, {"order": "spins opposed in none of the Mn–Mn pairs at 3.16 Å and all at 3.67 Å", "energy_meV_per_magnetic_atom": 27}, {"order": "spins opposed in 1/3 of the Mn–Mn pairs at 3.16 Å and none at 3.67 Å", "energy_meV_per_magnetic_atom": 74}]}, "measured": ["Measured on MnNiGe (Pnma): ordered moment 2.75 μB (for Mn).", "Measured on MnNiGe (Pnma): ordered moment 2.8 μB (for Mn)."], "ground_state": {"method": "r²SCAN", "program": "dft", "energy_above_hull_meV_per_atom": 0}, "notes_on_the_results": {"notes": ["By their coarse meshes of k-points, the list's energies can be several meV off.", "The polarisation is averaged over about 0.1 eV, and is negative since it favours the minority spin.", "The magnetic order is undecided, since the lowest states are too close to rank with confidence. One of them has opposed spins and no net moment, and the values are for another.", "This is the lowest state found from ten collinear starts. The list's distances and energies, per Mn, are from rougher runs with fewer k-points, on the structure relaxed from parallel spins. With the two compared states relaxed and with the full k-points, the best other state lies 2.4 meV per Mn higher. The best other state turns over less often than the simplest orders do, as with two layers up and two down, or unevenly, as with one spin in four. Against parallel spins, the lowest of the simplest lies at +25 meV per Mn with the full k-points. The list leaves out further states, from +102 up."]}}